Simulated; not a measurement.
{"formula": "Ca2Rh4InAs3", "space_group": "P-4m2", "property": "optical response and colour of a metal", "method": {"name": "r²SCAN", "program": "dft", "known_error": "In our tests on 21 metals, its reflectance near 633 nm missed the measured one by 4 percentage points in the median, but by 19 to 28 in copper, TiN and AuAl₂, and in an earlier test by 38 in VN."}, "notes": ["The spectrum is that of independent particles, without local fields or spin–orbit coupling. The free electrons' damping isn't calculated, but taken as 0.1 eV. The transitions between bands are smeared by 0.1 eV, and their lifetimes, which would smooth peaks and dips, are left out.", "A reflectance is a flat surface's at normal incidence, and the colour is that of its mirror reflection in daylight. They and ε are means over polarisations. The film is free-standing and has that mean ε, and the sunlight is AM1.5G. The sphere is far smaller than the wavelength, and a value for a range is a mean over photon energy.", "The lowest plasmon is taken as the first energy at which ε₁ rises through zero with an ε₂ under 2, or under 5 if that zero is sharp. The strongest peak of energy loss can lie far higher. Over 8 eV ε₁ often grazes zero, so the plasmon can be many eV wide, and another zero could have counted. Its energy hasn't been tested against measurement."], "values": {"unscreened_plasma_energy_of_free_electrons_eV": 3.39, "least_unscreened_plasma_energy_over_polarisations_eV": 2.98, "polarisation_of_plasmon_and_onset": "across c", "lowest_plasmon_eV": 14.99, "interband_onset_eV": null, "reflectance_percent": {"450 nm": 44, "550 nm": 53, "633 nm": 57, "650 nm": 58}, "permittivity_at_633_nm": {"ε1": -4.9, "ε2": 14}, "interband_ε2": {"0.5 eV": 57, "0.75 eV": 57, "1 eV": 37, "1.25 eV": 29, "1.5 eV": 20, "2 eV": 14, "3 eV": 7.3, "5 eV": 6.9}, "plasmonic_quality_−ε1/ε2_at_633_nm": 0.34, "colour_CIELAB": {"L*": 78, "a*": 0, "b*": 9, "C*": 9}, "sunlight_absorbed_by_an_opaque_piece_percent": 42, "daylight_through_a_10_nm_film_percent": 34, "width_of_hyperbolic_range_eV": 0.0, "absorption_of_a_small_sphere_in_water_um2_per_um3": {"400 to 700 nm": 24, "700 to 1350 nm": 5.6}, "mean_interband_ε2_from_800_to_2500_nm": 40}, "structure": {"cell": {"a": 4.147, "c": 10.691}, "sites": [["Ca", "2g", 0, 0.5, 0.2435], ["Rh", "1a", 0, 0, 0], ["Rh", "1b", 0.5, 0.5, 0], ["Rh", "2g", 0, 0.5, 0.6494], ["In", "1c", 0.5, 0.5, 0.5], ["As", "1d", 0, 0, 0.5], ["As", "2g", 0, 0.5, 0.8707]], "relaxed_in": "r²SCAN", "starting_structure": "a calculated one from the Alexandria database"}, "ground_state": {"method": "r²SCAN", "program": "dft", "energy_above_hull_meV_per_atom": 82, "magnetic_order": "none"}, "notes_on_the_results": {"notes": ["The free electrons' plasma energy is 3.39 eV (3.6 across c and 3.0 along c). The plasmon is given for light polarised across c, where the crystal conducts best. That polarisation's ε₁ first rises through zero at 2.92 eV, but with an ε₂ of 7.2 that is too damped to count as a plasmon. The lowest zero that is sharp, or has little loss, is the plasmon at 14.99 eV.", "Up to 8 eV, the mean ε₂ of the transitions between bands has local peaks of 8.5 at 3.8 eV and 7.6 at 5.3 eV. For light polarised across c, the ε₂ of the transitions between bands is already over 1 at 0.3 eV, the lowest energy that is looked at, so no onset is given. A clear window, in which it stays under 1 just above the plasmon, is looked for only where the plasmon lies under 5 eV.", "At 633 nm, by axis, ε is −2.9 + 15i across c and −8.8 + 13i along c. Depending on the polarisation, it reflects 53% across c and 64% along c, a contrast of 10 points by the unrounded values.", "Between 0.5 and 5 eV, a small sphere of it in water absorbs with its most prominent peak at 3.29 eV, where its cross-section for each volume is 42 μm² per μm³ and ε is −2.4 + 5.2i for the polarisation that absorbs most. The sphere's plasmon needs ε₁ near −3.5 and a small ε₂.", "From 2.92 eV to 3.46 eV, ε₁ is negative for one polarisation and positive for another, and that is the widest of several such stretches. But to count as hyperbolic it has to be larger in size than ε₂ in both, and no such range is 0.05 eV wide. Within that stretch it comes nearest at 3.32 eV, where ε is 2.4 + 6.8i across c and −1.9 + 5.0i along c."]}, "run_times": {"this_property": ["r²SCAN single point with independent-particle optics (10 atoms, 324 k-points, 162-point k-mesh for the optics, 160 bands, k·p interpolation between the k-points): 97 s on 4 vCPUs (AMD EPYC)."]}}